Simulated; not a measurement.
{"formula": "SrF2", "space_group": "Fm-3m", "property": "the electronic and static permittivities, Born charges and optical vibrations at Γ", "method": {"name": "the dielectric response, starting from the crystal as relaxed in B3LYP", "program": "our DFT code", "run_in": "B3LYP", "as_run": ["Our DFT code calculated the response to a field and the vibrations at Γ by perturbation theory in B3LYP, for the relaxed crystal."], "by_quantity": ["birefringence: B3LYP, of the electrons alone, at long wavelengths; in size", "refractive index: B3LYP, of the electrons alone, at long wavelengths"], "in_general": "Perturbation theory gives the electronic permittivity and, except in most magnets, the Born charges. Where it can't take the ground state's functional, another stands in. Harmonic vibrations give the ions' part. Against measurements, r²SCAN's electronic permittivity was typically 5% off (HSE06's 2%), at worst 31% high or 66% low, and the top frequency 3%. Across 120 crystals, r²SCAN's static permittivity was typically 4% off below 20, and 21% above. Our DFT code gives the electrons' response and force constants. A repeat uses VASP. Our own scripts take slopes where runs give only forces or Berry phases, impose symmetry and sum rules, find the modes, and apply Gonze and Lee's formulas."}, "notes": ["Our DFT code calculated the response to a field and the vibrations at Γ by perturbation theory in B3LYP, for the relaxed crystal."], "values": {"electronic_permittivity": 2.08, "static_permittivity": 7.1, "refractive_index": 1.443, "birefringence": 0, "lowest_optical_vibration_at_Γ_in_cm⁻¹": 204, "highest_vibration_at_Γ_without_the_longitudinal_shift_in_cm⁻¹": 277, "highest_vibration_at_Γ_with_the_longitudinal_shift_in_cm⁻¹": 376}, "structure": {"cell": {"a": 5.853}, "sites": [["Sr", "4a", 0, 0, 0], ["F", "8c", 0.25, 0.25, 0.25]], "relaxed_in": "B3LYP", "starting_structure": "a measured one from the Crystallography Open Database"}, "notes_on_the_results": {"notes": ["Electronic permittivity ε∞, with the ions held: 2.08. Well below the gap and above the vibrations, the mean gives a refractive index of 1.443.", "Born charges in e, as means over directions: Sr +2.37, F −1.19.", "Static permittivity, with the ions free and the cell held: 7.12. The ions' part comes from the vibration at 204 cm⁻¹, whose kinetic energy is 70% F and 30% Sr.", "Optical vibrations at Γ, without the longitudinal shift, in cm⁻¹: 204* (×3), 277 (×3). Those marked * are infrared-active. The lowest one's kinetic energy is 70% F and 30% Sr, and the highest one's 100% F. With the field that a long polar wave brings, the highest frequency in any direction is 376 cm⁻¹, and that vibration's kinetic energy is 70% F and 30% Sr."]}, "run_times": {"this_calculation": ["Our DFT code, B3LYP DFPT Γ-point phonons with their ground state (3 atoms, 6×6×6 k-mesh): 54 s on 16 vCPUs (Intel Xeon).", "Our DFT code, B3LYP single point (3 atoms, 4×4×4 k-mesh): 2 s on 16 vCPUs (Intel Xeon).", "Our DFT code, B3LYP DFPT permittivity and Born charges with their ground state (3 atoms, 4×4×4 k-mesh): 14 s on 16 vCPUs (Intel Xeon).", "Together these used 19 vCPU-minutes."]}}